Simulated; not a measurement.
{"formula": "C10H12CdN4O4", "space_group": "P-1", "property": "lattice thermal conductivity", "of": {"temperature_K": 600}, "method": {"name": "the phonons' Boltzmann equation with three-phonon, four-phonon and isotope scattering, and wave-like tunnelling between branches, on forces from r²SCAN+rVV10", "program": "The DFT code, phono3py 4.13 and FourPhonon 1.3, with our own scripts for the force constants", "known_error": "In our tests near 300 K, some in PBEsol, crystals that were too anharmonic for this method or had imaginary modes came out at 0.3 to 4 times the measured value."}, "notes": ["An element's sites are numbered in the order in which the structure lists them.", "Wavevectors q are in the reciprocal axes of the conventional cell.", "The remaining notes are on the crystal's structure and ground state.", "The gap in r²SCAN+rVV10 is typically 20 to 30% too narrow, by our tests."], "caution": "Some of these results are doubtful; see the notes after them.", "structure": {"cell": {"a": 5.011, "b": 6.731, "c": 10.36, "alpha": 74.21, "beta": 84.81, "gamma": 68.72}, "sites": [["Cd", "1a", 0, 0, 0], ["C", "2i", 0.0427, 0.0159, 0.4304], ["C", "2i", 0.0324, 0.0615, 0.669], ["C", "2i", 0.2157, 0.133, 0.3636], ["C", "2i", 0.3647, 0.319, 0.9058], ["C", "2i", 0.456, 0.4723, 0.7907], ["O", "2i", 0.133, 0.2934, 0.8931], ["O", "2i", 0.4786, 0.7725, 0.9891], ["N", "2i", 0.0842, 0.0047, 0.2141], ["N", "2i", 0.2334, 0.1225, 0.2355], ["H", "2i", 0.1632, 0.1607, 0.6626], ["H", "2i", 0.3289, 0.6403, 0.7959], ["H", "2i", 0.3246, 0.2211, 0.3983], ["H", "2i", 0.3483, 0.1813, 0.1542], ["H", "2i", 0.3183, 0.5534, 0.2013], ["H", "2i", 0.5922, 0.5469, 0.3049]], "relaxed_in": "r²SCAN+rVV10", "starting_structure": "a measured one from the Crystallography Open Database"}, "values": {"conductivity_W_per_m_K": null}, "ground_state": {"method": "r²SCAN+rVV10", "program": "dft", "energy_above_hull_meV_per_atom": 179, "magnetic_order": "none"}, "notes_on_the_results": {"notes": ["The conductivity isn't settled, since the calculation gives its phonons a mean width of 61.1% of their frequencies, counting none as over 100%, which is too wide for the method, whose limit is 8%. That width may be the method's error, since the crystal has stiff bonds, with phonons up to 3243 cm⁻¹, and where such bonds swing, as in a molecular ion, this method can overstate four-phonon scattering. Without four-phonon scattering, whose calculated rates are unsure once they are so high, the mean width would be 6.0%. The fitted force constants give no imaginary phonon.", "Much of the heat would pass by tunnelling between modes, which this method overestimates in a crystal of weakly bound layers, chains or molecules. The solution itself came to 3.31 W/(m K), as a mean over directions. That and the figures below may be far off, and count as no values. In our tests, crystals that were too anharmonic mostly came out at 0.4 to 0.9 times their measured conductivities, but CuI at 4 times. The force constants were fitted to the forces in 142 randomly displaced supercells, with Born charges found by perturbation theory with r²SCAN.", "By direction, the solution came to 4.14 W/(m K) along a, 3.79 along b and 3.58 along c, and its principal values are 1.76, 2.91 and 5.25. The lowest lies 26° from the normal to a and c. The lowest isn't settled, since much of it is tunnelling between modes, which this method overestimates across weakly bound layers or chains.", "The heat capacity is 2.60 MJ/(m³ K). In displacements as large as classical thermal motion's, the cubic forces are 17% of the harmonic ones. The strongest bonds set that figure, which says little of a loosely held atom. Over all the modes, most of which carry little heat, the phonons' widths are on average 61.1% of their frequencies, and would be 6.0% without four-phonon scattering. Four-phonon collisions make 89% of the scattering of those that carry the heat.", "Half of the heat is carried by phonons below 37 cm⁻¹, and nine tenths below 819, in a spectrum that reaches 3243 and whose widest gap runs from 1637 to 2931. Half is carried by free paths of over 0.20 nm, in modes that hold 0.39% of the heat capacity. Half is carried by phonons that are faster than 2.0 km/s, and half by those that live longer than 0.12 ps. These medians follow whichever modes still carry the heat, so more scattering can raise them.", "By frequency, in steps of 200 cm⁻¹ from zero, the shares of the heat are 85, 1, 3, 1, 4, 1 and 1%, with 4% above 1400. By branch, counted from the lowest at each wavevector, the first 6 carry 26, 27, 14, 3, 11 and 1%, and the other 87 together 19%.", "These are the 8 modes with the largest shares of the heat on this mesh of 189 wavevectors, each with its number of equivalent wavevectors, its frequency, speed and lifetime, and their joint share: branch 1 at q = (1/9, 1/7, 1/3), ×2, 18 cm⁻¹, 2.0 km/s, 0.88 ps, 9.6%; branch 3 at q = (1/9, 0, 0), ×2, 31 cm⁻¹, 3.6 km/s, 0.21 ps, 5.8%; branch 2 at q = (0, 1/7, 0), ×2, 18 cm⁻¹, 2.4 km/s, 0.35 ps, 4.4%; branch 2 at q = (1/9, 0, 0), ×2, 19 cm⁻¹, 2.7 km/s, 0.25 ps, 4.1%; branch 2 at q = (1/9, 0, 1/3), ×2, 37 cm⁻¹, 2.9 km/s, 0.16 ps, 3.4%; branch 3 at q = (0, 1/7, 0), ×2, 22 cm⁻¹, 2.7 km/s, 0.18 ps, 2.9%; branch 1 at q = (0, 1/7, −1/3), ×2, 25 cm⁻¹, 2.3 km/s, 0.21 ps, 2.4%; branch 5 at q = (1/9, 1/7, −1/3), ×2, 74 cm⁻¹, 3.5 km/s, 0.09 ps, 2.3%. The modes nearest Γ also stand for the longer waves that the mesh misses, so their shares, and those of the lowest frequencies, depend on the mesh. The four-phonon rates are sampled at random, so the lifetime and share of a mode that is scattered mostly that way can be far off.", "It would be 9% higher without four-phonon scattering, the same with one isotope of each element, and the same by relaxation times, which treat every collision as resisting the flow. Tunnelling between modes gives 100% of it, or 3.3 W/(m K), which is left out of the shares of the heat above. In grains of 100 nm, whose walls scatter every phonon, it is 3.31 W/(m K), or 100% as much. That includes 3.3 W/(m K) of tunnelling, which was calculated again with the walls' scattering added to the modes' widths. Of the heat in those grains, tunnelling aside, half is carried below 37 cm⁻¹ and nine tenths below 820, and the lowest three branches carry 66%. Tunnelling isn't calculated again for the mean values without four-phonon scattering and with one isotope of each element, but is held at 3.3 W/(m K).", "By the fitted force constants, the lowest optical mode at Γ is 68 cm⁻¹, with 35% of its kinetic energy on O (32% on O1), 33% on C (15% on C5) and 27% on N (13% on N1 and 13% on N2); and the lowest mode of the waves that double the cell, at q = (0, 0, 1/2), is 15 cm⁻¹, with 41% of its kinetic energy on Cd, 22% on O (11% on O1 and 11% on O2), 20% on C and 14% on N. Under 40 cm⁻¹ the fit can be off by tens of cm⁻¹, and can hide a weak instability. A mode can be low because its atoms are heavy, so these shares needn't show which atom is held most loosely.", "At 600 K its phonons are strongly damped. Heat then also shifts their frequencies, which is left out, and can change the value by a third or more. The widths and the four-phonon share may be too high, and the conductivity too low, since the crystal has stiff bonds, with phonons up to 3243 cm⁻¹, and where such bonds swing, as in a molecular ion, this method can overstate four-phonon scattering. Hydrogen's zero-point motion is large, and its effect on the force constants is left out. In our test, r²SCAN gave LiH 1.5 times its measured conductivity, and NaH 3 times a pressed pellet's.", "In its harmonic spectrum, by frozen waves, a mode at Γ or on the zone's boundary is too soft, beside the calculation's noise, to be sure of its frequency or that it's real.", "The remaining notes are on the crystal's structure and ground state.", "Its volume ends 7% smaller and its cell's b ends 7% shorter than in the measured structure from which it began. The calculation leaves out thermal and zero-point expansion."]}, "run_times": {"this_property": ["Drawing of randomly displaced supercells: 13 s on 4 vCPUs (Intel Xeon).", "r²SCAN+rVV10 single point, 146 runs: from 5 s (124 atoms, 4 k-points) to 35 s (124 atoms, 6 k-points) on 16 vCPUs, summing to 31 min.", "r²SCAN DFPT permittivity and Born charges with their ground state (31 atoms, 30 k-points, further k-points of its own for the field's response): 20 s on 16 vCPUs (Intel Xeon).", "phono3py and FourPhonon, phonon Boltzmann transport with three-phonon scattering and randomly sampled four-phonon processes, after a fit of force constants to given forces (31 atoms, 189 three-phonon q-points): 28 min on 32 vCPUs (AMD EPYC).", "Together these used 23 vCPU-hours."]}}